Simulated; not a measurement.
{"formula": "VMoZn4", "space_group": "F-43m", "property": "magnetic ground state among collinear orders", "method": {"name": "r²SCAN", "program": "dft", "known_error": "On metals of V to Ni other than oxides and halides in our tests, it told rightly whether a magnet has a net moment or is an antiferromagnet in 82 of 96, made strong magnets' net moments 14% too large on average, and gave moments to 13 of 22 that have no magnetic order. Its competing phases and elements may have used any of our builds. Put on one zero, their energies agreed within 0.13 meV per atom in nine of ten, but about one magnetic run in fifty ended in another state."}, "notes": ["The moments are spins alone, and a site's is that within a sphere whose radius is about 0.4 of its atom's shortest bond.", "The polarisation is averaged over about 0.1 eV.", "Moments that are too large can reverse the polarisation's sign, as they do in iron.", "In our tests r²SCAN made most magnetic metals' net moments too large, a few by over half. A weak moment can be several times too large, and even a large one may not be real."], "caution": "Some of these results are doubtful; see the notes after them.", "structure": {"cell": {"a": 6.932}, "sites": [["V", "4a", 0, 0, 0], ["Mo", "4c", 0.25, 0.25, 0.25], ["Zn", "16e", 0.625, 0.625, 0.625]], "relaxed_in": "r²SCAN", "starting_structure": "a calculated one from the Alexandria database"}, "values": {"magnetic_order": "ferrimagnetic", "kind_of_order_is_decided_in_this_method": true, "net_moment_μB_per_formula_unit": 0.02, "magnetisation_T": 0.003, "site_moments_μB": {"V": -1.75, "Mo": 1.53}, "spin_polarisation_at_fermi_level_percent": 11, "list_of_orders": [{"order": "the ground state's order (spins opposed in all of the Mo–V pairs at 3.00 Å and none of the V–V pairs at 4.90 Å)", "energy_meV_per_magnetic_atom": 0}, {"order": "spins opposed in 3/4 of the Mo–V pairs at 3.00 Å and half of the V–V pairs at 4.90 Å (1.1 μB on V and 0.5 μB on Mo)", "energy_meV_per_magnetic_atom": 86}, {"order": "no moments", "energy_meV_per_magnetic_atom": 99}]}, "ground_state": {"method": "r²SCAN", "program": "dft", "energy_above_hull_meV_per_atom": 46}, "notes_on_the_results": {"notes": ["By their coarse meshes of k-points, the list's energies can be several meV off.", "Spins are opposed in all of the Mo–V pairs at 3.00 Å.", "This is the lowest state found from eight collinear starts. The list's distances and energies, per V or Mo atom, are from rougher runs with fewer k-points, on the structure relaxed from parallel spins. Some spins of a parallel start turned over by themselves, so there is no relaxed parallel state to compare with. The list leaves out further states, from +99 up."]}}